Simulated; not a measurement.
{"formula": "Nb14MoSn", "space_group": "P4/mmm", "property": "electric field gradients and quadrupole couplings", "method": {"name": "r²SCAN", "program": "dft", "known_error": "In our tests on 74 crystals, 83 quadrupole couplings of various elements lay typically 10% from the measured ones, and within 25% four times in five, though small ones can be far off."}, "notes": ["Spin–orbit coupling is left out, which can move the gradients at and beside Sn. In our tests it moved some heavy elements' by next to nothing, and Bi's in Bi₂Se₃ by over half."], "caution": "Some of these results are doubtful; see the notes after them.", "structure": {"cell": {"a": 6.618, "c": 6.606}, "sites": [["Nb", "1a", 0, 0, 0], ["Nb", "1c", 0.5, 0.5, 0], ["Nb", "2e", 0, 0.5, 0.5], ["Nb", "2f", 0, 0.5, 0], ["Nb", "8r", 0.2423, 0.2423, 0.2488], ["Mo", "1b", 0, 0, 0.5], ["Sn", "1d", 0.5, 0.5, 0.5]], "relaxed_in": "r²SCAN", "starting_structure": "a calculated one from the Alexandria database"}, "values": {"sites": null}, "ground_state": {"method": "r²SCAN", "program": "dft", "energy_above_hull_meV_per_atom": 34, "magnetic_order": "none"}, "notes_on_the_results": {"notes": ["The gradients are for atoms at rest. Vzz is the tensor's principal value of largest size, in 10²¹ V/m², and η its asymmetry. C_Q is the size of eQVzz/h, for ⁹³Nb, which has spin 9/2 and Q = −320 mb (Stone, IAEA, INDC(NDS)-0833, 2021). A site's number counts its element's sites in the structure's order. None is given as a value, since a gradient at Nb didn't settle.", "At Nb1, Vzz = −1.17 along c and η = 0, so ⁹³Nb has C_Q = 9.08 MHz and its highest NQR line at 1.51 MHz.", "At Nb2, Vzz = +8.18 along c and η = 0, so ⁹³Nb has C_Q = 63.3 MHz and its highest NQR line at 10.6 MHz. A coarser mesh of k-points changes it by 5%.", "At Nb3, Vzz = +9.16 at right angles to c and η = 0.10, so ⁹³Nb has C_Q = 70.9 MHz and its highest NQR line at 11.8 MHz.", "The gradient at Nb4 didn't settle, since its Vzz of about −0.61 changes by 0.20 on a coarser mesh of k-points.", "At Nb5, Vzz = +3.43 along its bonds to Nb and Sn and η = 0.60, so ⁹³Nb has C_Q = 26.6 MHz and its highest NQR line at 4.30 MHz.", "By Löwdin's projections, Nb2's d orbitals hold 4.32 electrons, and dxy + dx²−y² − (dxz + dyz)/2 − dz² is +0.18, with z along the axis of Vzz; Nb3's d orbitals hold 4.35 electrons, and dxy + dx²−y² − (dxz + dyz)/2 − dz² is +0.17, with z along the axis of Vzz; Nb5's d orbitals hold 4.34 electrons, and dxy + dx²−y² − (dxz + dyz)/2 − dz² is +0.12, with z along the axis of Vzz. These counts move charge from anions to cations, so they compare only between sites with like neighbours, and to about 0.03 electron. A positive imbalance makes Vzz more positive, but uneven p orbitals, which aren't counted, often outweigh it.", "Vzz at other sites: Mo +0.07, Sn −0.26. Vzz at Mo is unsure, since it changes much with the k-points.", "At another element's site that isn't called unsure, a coarser mesh of k-points may change the gradient by up to a quarter, or by 0.04 × 10²¹ V/m² where it is small."]}, "run_times": {"this_property": ["r²SCAN single point with electric field gradients (16 atoms, 640 k-points): 9 s on 16 vCPUs (AMD EPYC).", "r²SCAN single point with electric field gradients (16 atoms, 320 k-points): 24 s on 4 vCPUs (AMD EPYC).", "r²SCAN single point (16 atoms, 686 k-points): 29 s on 16 vCPUs (Intel Xeon).", "Together these used 12 vCPU-minutes."]}}